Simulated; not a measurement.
{"material": "amorphous SiO₂/largely crystalline HfO₂ with an oxide layer of 75% B and 25% Ga", "family": "dipole layers between amorphous silica and largely crystalline hafnia", "design": {"dopant": "B", "codopant": "Ga", "share": 25}, "added_cations_1e14_per_cm2": {"B": 5.44, "Ga": 1.81}, "method": "Learned potentials made this structure. NEP89 quenched the two films, and PET-MAD relaxed them, and then, with every mass set to 25 u, melted the middle of the stack at 5000 K, held it at 3200 K for 4.5 ps, cooled it to 1400 K in 9 ps and then to 100 K, and relaxed it. r²SCAN at 500 eV (PAW, Γ point, dipole correction) then relaxed it for up to 12 steps, towards 0.12 eV/Å. Atoms tagged 0 stayed where the potentials put them, and those tagged 2 moved as one body. The undoped stacks' and crystalline oxides' values were calculated beforehand in the DFT code, with the same PAW files. A threshold shift is the vacuum step of a blank, which is the same stack with a layer of HfO₂, less this stack's.", "check_against_measurements": "This method missed its check: for six elements, differences between mean shifts were 0.32 V off, where 0.25 was allowed and predicting no change gives 0.44. That supports a large change's direction, and not its size. The other quantities are unchecked. No measured shift was compared for B. No measured shift was compared for Ga.", "limits": "There is no silicon channel, gate metal or fixed charge, and the layer was put at the interface by hand. The potentials have no explicit long-range electrostatics. PET-MAD's energies favour large dipoles more than r²SCAN's do, so it probably exaggerates differences between layers. The slab's free faces can set its gap. The melt's height is fixed by an assumed volume for each oxide, which the added thickness mostly repeats.", "note": "This is one small glass. Its step scatters from glass to glass by 0.6 to 1.2 V, depending on the layer, so only the mean of many is a prediction. A state's shares are as the DFT code divides it among the atoms, and another division would give other shares.", "zero_of_the_shifts": "The blank only adds HfO₂ to HfO₂, which should shift nothing, yet its vacuum step lies 0.26 ± 0.05 V from that of the stack with no layer, for an unknown cause. So the zero of these shifts is unsure by about that much, and those from the blank were mostly more negative than the measured ones.", "threshold_shift_of_all_cells_V": {"mean": 0.026, "standard_error": 0.08, "cells": 128, "mean_from_the_stack_with_no_layer": 0.29}, "r2SCAN": {"vacuum_step_hafnia_less_silica_eV": -2.373, "slab_gap_eV": 3.553, "highest_filled_state_shares": {"Si": 0.02, "O": 0.95, "Hf": 0.0, "B": 0.0, "Ga": 0.02}, "lowest_empty_state_shares": {"Si": 0.0, "O": 0.4, "Hf": 0.59, "B": 0.0, "Ga": 0.0}, "threshold_shift_V": 0.352, "largest_force_left_eV_per_angstrom": 0.057, "dopants": {"B": {"effective_coordination_number": 2.96, "oxygen_bond_angstrom": 1.372, "share_of_its_oxygens_on_Si": 0.31, "share_of_its_oxygens_on_Hf": 0.5}, "Ga": {"effective_coordination_number": 3.77, "oxygen_bond_angstrom": 1.833, "share_of_its_oxygens_on_Si": 0.75, "share_of_its_oxygens_on_Hf": 0.0}}, "Si_O_Si_bridges": 41, "oxygens_on_one_Si": 14, "O_O_bonds": 0}, "structure_from_the_learned_potentials": {"cell_angstrom": [10.5, 10.5, 28.0], "elements": "Si O O Si O O Si O O O O O O O O O O O Si Si O Si O O O O Si Si O O Si O O Si Si O Si O Si Si O O O O Si Si O O O O O O O Si Si O O O Si Si Si O O Si O O O Si O O O Si O Hf Hf O Hf O O O Hf O O Hf O O O O O O Hf Hf Hf O O O O Hf O Hf Hf O O Hf Hf O O Hf O Hf Hf O Hf O Hf O Hf O O O O O Hf O O Hf O O O Hf O O O O O O O O O O O Hf O Hf B B O O O B B O O O B Ga O O B O Ga O O O", "tags": "11011001011100100110111101100100010001010000011110010010001101101000101011122212211221222112121122221112122112222112111122112212112121122122111211111111111111111111", "positions_angstrom": [[4.237, 9.704, 11.294], [3.619, 6.805, 9.43], [6.627, 9.704, 5.163], [0.355, 5.46, 16.041], [7.903, 6.246, 11.759], [6.718, 4.893, 7.357], [4.509, 2.993, 8.07], [5.896, 2.9, 8.903], [7.6, 8.615, 7.455], [6.445, 2.62, 13.835], [5.28, 5.772, 11.214], [7.305, 9.961, 9.827], [5.556, 5.339, 5.02], [1.045, 4.351, 5.68], [4.008, 9.907, 9.697], [8.348, 3.036, 8.02], [1.243, 9.675, 5.294], [7.335, 4.778, 9.915], [1.214, 6.86, 11.432], [0.204, 8.68, 6.07], [4.298, 8.138, 11.594], [7.15, 10.327, 11.413], [1.742, 3.49, 10.535], [0.99, 7.329, 9.92], [4.457, 6.346, 7.139], [7.753, 1.267, 11.814], [3.979, 6.691, 10.989], [7.862, 9.688, 6.24], [9.864, 2.401, 5.983], [9.969, 4.506, 9.86], [4.021, 10.445, 8.18], [7.293, 3.114, 5.572], [2.915, 6.08, 5.047], [0.401, 3.218, 9.591], [3.371, 5.82, 8.202], [4.822, 3.277, 6.491], [7.117, 3.914, 8.601], [8.703, 3.574, 12.64], [1.555, 5.878, 5.936], [6.767, 6.13, 10.663], [3.652, 4.265, 8.62], [3.831, 10.454, 5.059], [1.917, 5.953, 7.517], [3.85, 1.557, 8.269], [6.113, 4.17, 6.018], [7.879, 2.294, 13.106], [6.652, 7.386, 9.635], [0.006, 5.929, 12.171], [5.582, 10.45, 11.736], [1.891, 1.73, 5.912], [5.171, 9.845, 7.198], [10.206, 1.907, 10.218], [8.015, 0.734, 6.728], [0.844, 2.901, 6.417], [10.391, 7.085, 13.429], [9.223, 9.119, 5.562], [2.683, 10.059, 7.344], [0.941, 3.118, 8.03], [0.17, 8.624, 9.288], [7.652, 8.547, 9.078], [2.395, 0.167, 5.857], [2.628, 6.134, 11.67], [6.671, 8.001, 13.99], [8.362, 2.306, 6.549], [0.628, 9.84, 10.202], [4.749, 7.971, 5.14], [0.517, 7.113, 5.679], [4.431, 6.442, 5.525], [9.141, 8.141, 9.514], [0.293, 8.938, 7.677], [10.256, 0.133, 13.089], [5.069, 9.499, 5.599], [0.497, 6.39, 14.737], [7.291, 2.186, 18.687], [0.788, 9.129, 18.736], [3.776, 9.138, 21.161], [4.894, 7.39, 21.45], [6.259, 0.387, 22.922], [5.231, 7.51, 19.46], [3.775, 5.643, 21.161], [4.892, 0.389, 21.447], [5.08, 9.329, 17.66], [10.007, 9.12, 17.263], [7.557, 9.132, 22.55], [3.776, 2.141, 21.159], [3.618, 5.872, 18.388], [9.027, 5.636, 21.161], [6.303, 2.133, 20.964], [8.701, 0.383, 22.972], [10.358, 4.227, 19.316], [2.46, 3.467, 14.774], [2.309, 9.137, 22.554], [3.608, 6.438, 16.371], [3.452, 3.89, 22.973], [4.939, 3.744, 19.265], [2.752, 9.102, 18.312], [8.701, 3.881, 22.971], [4.891, 3.891, 21.447], [8.706, 7.384, 22.978], [7.554, 2.132, 22.548], [5.343, 1.782, 15.23], [3.424, 1.704, 13.866], [2.23, 3.56, 18.843], [2.306, 2.139, 22.549], [5.735, 5.705, 18.738], [1.01, 3.889, 22.923], [9.028, 9.132, 21.161], [6.739, 8.926, 18.819], [7.652, 9.038, 16.779], [10.145, 7.384, 21.453], [10.141, 3.884, 21.448], [1.057, 9.128, 20.97], [7.556, 5.633, 22.55], [10.454, 0.316, 19.409], [5.799, 8.58, 15.634], [3.458, 7.391, 22.98], [0.47, 2.181, 18.742], [0.134, 7.191, 19.276], [9.305, 9.905, 15.176], [3.905, 8.06, 15.418], [6.305, 9.13, 20.966], [6.264, 7.384, 22.924], [3.745, 2.281, 18.233], [5.949, 2.031, 17.213], [6.26, 3.887, 22.922], [2.306, 5.639, 22.553], [7.336, 0.267, 19.14], [1.053, 2.133, 20.965], [7.66, 7.104, 18.878], [8.965, 5.654, 18.655], [6.304, 5.634, 20.965], [5.603, 6.488, 16.838], [1.054, 5.633, 20.968], [1.945, 1.315, 17.832], [1.504, 6.076, 17.07], [3.452, 0.39, 22.972], [9.026, 2.132, 21.158], [9.438, 5.596, 16.77], [1.015, 7.384, 22.929], [1.01, 0.389, 22.923], [7.439, 4.398, 18.698], [1.809, 5.456, 19.027], [9.111, 2.216, 17.994], [10.142, 0.383, 21.448], [3.956, 9.751, 18.371], [2.88, 1.038, 12.805], [8.648, 1.454, 14.279], [4.19, 0.424, 19.131], [3.168, 10.301, 12.35], [8.969, 9.383, 16.396], [9.428, 0.332, 14.149], [8.956, 7.635, 13.749], [1.877, 1.642, 12.004], [1.936, 3.802, 12.906], [7.794, 8.219, 13.279], [9.081, 4.838, 11.412], [5.571, 10.431, 15.067], [0.798, 3.928, 15.762], [1.851, 3.072, 11.802], [3.696, 2.616, 16.236], [0.218, 0.624, 11.388], [3.476, 5.065, 15.012], [0.971, 7.998, 12.611], [7.863, 9.136, 12.253]]}, "structure_after_r2SCAN": {"cell_angstrom": [10.5, 10.5, 28.0], "elements": "Si O O Si O O Si O O O O O O O O O O O Si Si O Si O O O O Si Si O O Si O O Si Si O Si O Si Si O O O O Si Si O O O O O O O Si Si O O O Si Si Si O O Si O O O Si O O O Si O Hf Hf O Hf O O O Hf O O Hf O O O O O O Hf Hf Hf O O O O Hf O Hf Hf O O Hf Hf O O Hf O Hf Hf O Hf O Hf O Hf O O O O O Hf O O Hf O O O Hf O O O O O O O O O O O Hf O Hf B B O O O B B O O O B Ga O O B O Ga O O O", "tags": "11011001011100100110111101100100010001010000011110010010001101101000101011122212211221222112121122221112122112222112111122112212112121122122111211111111111111111111", "positions_angstrom": [[4.355, 9.742, 11.279], [3.664, 6.802, 9.428], [6.627, 9.704, 5.163], [0.565, 5.642, 15.908], [7.95, 6.318, 11.731], [6.718, 4.893, 7.357], [4.509, 2.993, 8.07], [5.89, 2.916, 8.918], [7.6, 8.615, 7.455], [6.572, 2.824, 13.599], [5.328, 5.79, 11.221], [7.406, 10.007, 9.744], [5.556, 5.339, 5.02], [1.045, 4.351, 5.68], [4.05, 9.916, 9.696], [8.348, 3.036, 8.02], [1.243, 9.675, 5.294], [7.364, 4.8, 9.904], [1.31, 6.972, 11.375], [0.204, 8.68, 6.07], [4.386, 8.178, 11.581], [7.289, 10.412, 11.314], [1.782, 3.667, 10.47], [1.092, 7.424, 9.867], [4.457, 6.346, 7.139], [7.861, 1.374, 11.673], [4.049, 6.731, 10.98], [7.862, 9.688, 6.24], [9.864, 2.401, 5.983], [10.017, 4.661, 9.754], [4.021, 10.445, 8.18], [7.293, 3.114, 5.572], [2.915, 6.08, 5.047], [0.434, 3.355, 9.556], [3.371, 5.82, 8.202], [4.822, 3.277, 6.491], [7.117, 3.914, 8.601], [8.911, 3.658, 12.521], [1.555, 5.878, 5.936], [6.803, 6.155, 10.651], [3.652, 4.265, 8.62], [3.831, 10.454, 5.059], [1.917, 5.953, 7.517], [3.85, 1.557, 8.269], [6.113, 4.17, 6.018], [8.013, 2.419, 12.939], [6.669, 7.424, 9.643], [0.076, 6.075, 12.091], [5.727, 10.462, 11.674], [1.891, 1.73, 5.912], [5.171, 9.845, 7.198], [10.261, 2.07, 10.242], [8.015, 0.734, 6.728], [0.844, 2.901, 6.417], [10.504, 7.233, 13.335], [9.223, 9.119, 5.562], [2.683, 10.059, 7.344], [0.941, 3.118, 8.03], [0.179, 8.66, 9.271], [7.697, 8.549, 9.064], [2.395, 0.167, 5.857], [2.693, 6.221, 11.685], [6.777, 8.124, 13.793], [8.362, 2.306, 6.549], [0.586, 9.926, 10.134], [4.749, 7.971, 5.14], [0.517, 7.113, 5.679], [4.431, 6.442, 5.525], [9.176, 8.106, 9.516], [0.293, 8.938, 7.677], [10.479, 0.386, 13.03], [5.069, 9.499, 5.599], [0.708, 6.545, 14.594], [7.534, 2.403, 18.446], [1.023, 9.342, 18.526], [4.06, 9.357, 20.938], [5.177, 7.608, 21.226], [6.542, 0.605, 22.699], [5.474, 7.724, 19.232], [4.058, 5.862, 20.938], [5.175, 0.607, 21.224], [5.304, 9.536, 17.449], [10.177, 9.284, 17.12], [7.841, 9.351, 22.327], [4.06, 2.359, 20.936], [3.876, 6.063, 18.165], [9.31, 5.854, 20.938], [6.586, 2.351, 20.74], [8.985, 0.601, 22.749], [10.626, 4.44, 19.094], [2.624, 3.626, 14.65], [2.592, 9.355, 22.331], [3.81, 6.625, 16.146], [3.736, 4.109, 22.75], [5.215, 3.956, 19.046], [2.979, 9.317, 18.095], [8.985, 4.1, 22.748], [5.175, 4.11, 21.224], [8.99, 7.603, 22.755], [7.837, 2.35, 22.325], [5.531, 1.974, 15.012], [3.612, 1.887, 13.714], [2.504, 3.764, 18.664], [2.589, 2.357, 22.326], [5.987, 5.924, 18.487], [1.293, 4.108, 22.7], [9.312, 9.351, 20.937], [6.977, 9.145, 18.592], [7.835, 9.202, 16.579], [10.429, 7.603, 21.23], [10.425, 4.102, 21.225], [1.34, 9.346, 20.747], [7.84, 5.852, 22.327], [10.734, 0.546, 19.186], [5.965, 8.778, 15.432], [3.741, 7.61, 22.757], [0.729, 2.404, 18.481], [0.377, 7.411, 19.086], [9.518, 10.065, 15.037], [4.071, 8.274, 15.241], [6.588, 9.349, 20.743], [6.548, 7.603, 22.7], [4.009, 2.491, 18.028], [6.177, 2.227, 16.996], [6.543, 4.106, 22.698], [2.589, 5.858, 22.33], [7.57, 0.488, 18.91], [1.336, 2.351, 20.742], [7.893, 7.319, 18.667], [9.204, 5.876, 18.488], [6.587, 5.853, 20.742], [5.817, 6.687, 16.592], [1.338, 5.851, 20.744], [2.201, 1.538, 17.576], [1.73, 6.29, 16.898], [3.736, 0.609, 22.749], [9.309, 2.35, 20.934], [9.646, 5.822, 16.606], [1.298, 7.602, 22.705], [1.294, 0.607, 22.7], [7.688, 4.612, 18.472], [2.081, 5.653, 18.824], [9.354, 2.427, 17.767], [10.426, 0.602, 21.225], [4.184, 9.96, 18.156], [3.057, 1.176, 12.682], [8.703, 1.559, 14.152], [4.422, 0.625, 18.926], [3.321, 10.399, 12.334], [9.156, 9.54, 16.236], [9.58, 0.508, 14.034], [9.069, 7.746, 13.702], [2.094, 1.753, 11.825], [1.924, 3.865, 12.842], [7.942, 8.334, 13.153], [9.167, 4.97, 11.323], [5.788, 10.629, 14.853], [1.007, 4.093, 15.719], [1.932, 3.177, 11.704], [3.939, 2.857, 16.058], [0.346, 0.751, 11.3], [3.615, 5.256, 14.794], [1.061, 8.153, 12.507], [8.087, 9.274, 12.16]]}, "run_times": ["melt and quench of 2 cells with the learned potential PET-MAD, 64 runs (164 atoms): 2,203 to 5,410 s each on 4 vCPUs (AMD EPYC, Intel Xeon).", "r²SCAN relaxation, 128 runs (164 atoms): 99 to 746 s each on 16 vCPUs (AMD EPYC, Intel Xeon).", "HSE06 single point, 4 runs (164 atoms): 382 to 985 s each on 16 vCPUs (AMD EPYC, Intel Xeon)."]}